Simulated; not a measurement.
{"formula": "InAs3O9", "space_group": "Cc", "property": "electric field gradients and quadrupole couplings", "method": {"name": "r²SCAN", "program": "dft", "known_error": "In our tests on 74 crystals, 83 quadrupole couplings of various elements lay typically 10% from the measured ones, and within 25% four times in five, though small ones can be far off."}, "notes": ["The gradients are for atoms at rest. Vzz is the tensor's principal value of largest size. A coupling is the size of eQVzz/h, for the isotope's tabulated quadrupole moment Q (Stone, IAEA, INDC(NDS)-0833, 2021). A site's number counts its element's sites in the structure's order.", "Spin–orbit coupling is left out, which can move the gradients at and beside In. In our tests it moved some heavy elements' by next to nothing, and Bi's in Bi₂Se₃ by over half.", "The remaining notes are on the crystal's structure and ground state.", "The gap in r²SCAN is typically 20 to 30% too narrow, by our tests."], "values": {"sites": {"In": {"Vzz_1e21_V_per_m2": 2.92, "asymmetry": 0.6, "isotope": "115In", "quadrupole_coupling_size_MHz": 54.4, "highest_NQR_line_MHz": 8.8}, "As1": {"Vzz_1e21_V_per_m2": -15.0, "asymmetry": 0.59, "Vzz_axis": "at 30° to its shortest bond (to O)", "isotope": "75As", "quadrupole_coupling_size_MHz": 113, "highest_NQR_line_MHz": 59.8}, "As2": {"Vzz_1e21_V_per_m2": -15.0, "asymmetry": 0.74, "Vzz_axis": "at 29° to its shortest bond (to O)", "isotope": "75As", "quadrupole_coupling_size_MHz": 112, "highest_NQR_line_MHz": 61.2}, "As3": {"Vzz_1e21_V_per_m2": -14.6, "asymmetry": 0.57, "Vzz_axis": "at 30° to its shortest bond (to O)", "isotope": "75As", "quadrupole_coupling_size_MHz": 110, "highest_NQR_line_MHz": 57.9}, "O1": {"Vzz_1e21_V_per_m2": 15.4, "asymmetry": 0.19, "isotope": "17O", "quadrupole_coupling_size_MHz": 9.54, "highest_NQR_line_MHz": 2.84}, "O2": {"Vzz_1e21_V_per_m2": 15.1, "asymmetry": 0.39, "isotope": "17O", "quadrupole_coupling_size_MHz": 9.34, "highest_NQR_line_MHz": 2.73}, "O3": {"Vzz_1e21_V_per_m2": 15.2, "asymmetry": 0.21, "isotope": "17O", "quadrupole_coupling_size_MHz": 9.41, "highest_NQR_line_MHz": 2.8}, "O4": {"Vzz_1e21_V_per_m2": 16.2, "asymmetry": 0.59, "isotope": "17O", "quadrupole_coupling_size_MHz": 10.0, "highest_NQR_line_MHz": 2.84}, "O5": {"Vzz_1e21_V_per_m2": 15.5, "asymmetry": 0.6, "isotope": "17O", "quadrupole_coupling_size_MHz": 9.57, "highest_NQR_line_MHz": 2.7}, "O6": {"Vzz_1e21_V_per_m2": 14.9, "asymmetry": 0.36, "isotope": "17O", "quadrupole_coupling_size_MHz": 9.21, "highest_NQR_line_MHz": 2.7}, "O7": {"Vzz_1e21_V_per_m2": 15.5, "asymmetry": 0.59, "isotope": "17O", "quadrupole_coupling_size_MHz": 9.61, "highest_NQR_line_MHz": 2.72}, "O8": {"Vzz_1e21_V_per_m2": 14.5, "asymmetry": 0.2, "isotope": "17O", "quadrupole_coupling_size_MHz": 8.96, "highest_NQR_line_MHz": 2.66}, "O9": {"Vzz_1e21_V_per_m2": 15.0, "asymmetry": 0.18, "isotope": "17O", "quadrupole_coupling_size_MHz": 9.31, "highest_NQR_line_MHz": 2.78}}}, "structure": {"cell": {"a": 14.085, "b": 6.863, "c": 10.037, "beta": 128.02}, "sites": [["In", "4a", 0, 0.2338, 0], ["As", "4a", 0.1374, 0.4209, 0.8239], ["As", "4a", 0.2591, 0.0596, 0.7786], ["As", "4a", 0.3616, 0.393, 0.6772], ["O", "4a", 0.0302, 0.3335, 0.8267], ["O", "4a", 0.0985, 0.4853, 0.1458], ["O", "4a", 0.1301, -0.0002, 0.0969], ["O", "4a", 0.2202, 0.4024, 0.4793], ["O", "4a", 0.2457, 0.2408, 0.8896], ["O", "4a", 0.3417, 0.1062, 0.423], ["O", "4a", 0.3522, 0.161, 0.7378], ["O", "4a", 0.3628, 0.4449, 0.2987], ["O", "4a", 0.4773, 0.3903, 0.6751]], "relaxed_in": "r²SCAN", "starting_structure": "a calculated one from the Alexandria database"}, "ground_state": {"method": "r²SCAN", "program": "dft", "energy_above_hull_meV_per_atom": 22, "magnetic_order": "none"}, "notes_on_the_results": {"notes": ["By Löwdin's projections, As1's p orbital along the axis of Vzz holds 0.65 electrons, and the two across it 0.64 each on average; As2's p orbital along the axis of Vzz holds 0.64 electrons, and the two across it 0.65 each on average; As3's p orbital along the axis of Vzz holds 0.65 electrons, and the two across it 0.64 each on average. These counts move charge from anions to cations, so they compare only between sites with like neighbours, and to about 0.03 electron. In our tests an imbalance of under 0.2 electron followed the gradient poorly."]}, "run_times": {"this_property": ["r²SCAN single point with electric field gradients (26 atoms, 108 k-points): 24 s on 16 vCPUs (Intel Xeon).", "r²SCAN single point (26 atoms, 108 k-points): 27 s on 16 vCPUs (AMD EPYC).", "Together these used 14 vCPU-minutes."]}}